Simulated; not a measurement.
{"series": "Ions by the loss of H from InH₃₋ₙ(NMe2)ₙ, in the gas", "what_changes": "the number of H ligands that NMe2 replaces, n", "about": "These values are gathered from the members' own records, and the series may have further members that aren't given here. A pair of members is compared in the methods that have both. The methods disagree on it if two put it in opposite orders, each by more than any stated margin, and it's otherwise too close to tell if one is within that margin. Signs are counted likewise. A percentage is null where the mean size is within the margin. Agreement between methods doesn't show that they're right.", "quantities": [{"quantity": "the threshold at 0 K of dissociative attachment, with the electron on what is lost, in eV", "methods_and_checks": ["A threshold is the least energy that an electron has to bring for the parts at rest, with no barrier or resonance calculated, and a negative one means that the step gives out energy. Single points in PySCF, in a triple-zeta basis with diffuse functions (quadruple zeta for CCSD(T)), on ωB97X-D3(BJ) structures, with a shared spin–orbit shift and, unless the value is vertical, zero-point energy. A member may never have been made. Each ion has the lowest form that any start reached. Other isomers weren't searched for, and may lie lower. Thresholds of attachment aren't checked against measurements."], "members": [{"member": "e⁻ + InH3 → InH2 + H⁻", "ωB97M-V": 2.3, "PBE0-D3(BJ)": 2.33, "r²SCAN-D4": 2.25, "B2GP-PLYP-D3(BJ)": 2.44, "CCSD(T)": 2.32}, {"member": "e⁻ + InH2(NMe2) → InH(NMe2) + H⁻", "ωB97M-V": 2.34, "PBE0-D3(BJ)": 2.35, "r²SCAN-D4": 2.25, "B2GP-PLYP-D3(BJ)": 2.46, "CCSD(T)": 2.35}, {"member": "e⁻ + InH(NMe2)2 → In(NMe2)2 + H⁻", "ωB97M-V": 2.26, "PBE0-D3(BJ)": 2.21, "r²SCAN-D4": 2.03, "B2GP-PLYP-D3(BJ)": 2.35, "CCSD(T)": 2.25}], "agreement": {"margin": 0.05, "all methods": {"on_each_member's_sign": {"agree": 3, "disagree": 0}, "on_each_pair's_order": {"agree": 1, "disagree": 0, "too_close_to_tell": 2}}, "PBE0-D3(BJ) against ωB97M-V": {"on_each_member's_sign": {"agree": 3, "disagree": 0}, "on_each_pair's_order": {"agree": 1, "disagree": 0, "too_close_to_tell": 2}, "mean_difference": -0.00333, "mean_absolute_difference_as_percent_of_the_mean_size": 1.3, "mean_absolute_difference_in_changes_between_members_as_percent_of_their_mean_size": 100.0}, "r²SCAN-D4 against ωB97M-V": {"on_each_member's_sign": {"agree": 3, "disagree": 0}, "on_each_pair's_order": {"agree": 1, "disagree": 0, "too_close_to_tell": 2}, "mean_difference": -0.123, "mean_absolute_difference_as_percent_of_the_mean_size": 5.4, "mean_absolute_difference_in_changes_between_members_as_percent_of_their_mean_size": 225.0}, "B2GP-PLYP-D3(BJ) against ωB97M-V": {"on_each_member's_sign": {"agree": 3, "disagree": 0}, "on_each_pair's_order": {"agree": 1, "disagree": 0, "too_close_to_tell": 2}, "mean_difference": 0.117, "mean_absolute_difference_as_percent_of_the_mean_size": 5.1, "mean_absolute_difference_in_changes_between_members_as_percent_of_their_mean_size": 62.5}, "CCSD(T) against ωB97M-V": {"on_each_member's_sign": {"agree": 3, "disagree": 0}, "on_each_pair's_order": {"agree": 1, "disagree": 0, "too_close_to_tell": 2}, "mean_difference": 0.00667, "mean_absolute_difference_as_percent_of_the_mean_size": 0.6, "mean_absolute_difference_in_changes_between_members_as_percent_of_their_mean_size": 37.5}}}, {"quantity": "the threshold at 0 K of dissociative ionisation, in eV", "methods_and_checks": ["A threshold is the least energy that an electron has to bring for the parts at rest, with no barrier or resonance calculated, and a negative one means that the step gives out energy. Single points in PySCF, in a triple-zeta basis with diffuse functions (quadruple zeta for CCSD(T)), on ωB97X-D3(BJ) structures, with a shared spin–orbit shift and, unless the value is vertical, zero-point energy. A member may never have been made. Each ion has the lowest form that any start reached. Other isomers weren't searched for, and may lie lower. The check that follows covers only the members that are marked as within it. On 16 measured thresholds of dissociative ionisation (of halomethanes, three hydrides and three carbonyls), ωB97M-V is off by a mean of 0.25 eV (2.1%), which passes the limit of 3% that was set beforehand, as do its trends."], "members": [{"member": "e⁻ + InH3 → InH2⁺ + H + 2 e⁻", "ωB97M-V": 9.72, "PBE0-D3(BJ)": 9.62, "r²SCAN-D4": 9.72, "B2GP-PLYP-D3(BJ)": 9.6, "CCSD(T)": 9.72}, {"member": "e⁻ + InH2(NMe2) → InH(NMe2)⁺ + H + 2 e⁻", "ωB97M-V": 9.56, "PBE0-D3(BJ)": 9.41, "r²SCAN-D4": 9.5, "B2GP-PLYP-D3(BJ)": 9.39, "CCSD(T)": 9.55}, {"member": "e⁻ + InH(NMe2)2 → In(NMe2)2⁺ + H + 2 e⁻", "note": "The methods disagree on the spin of In(NMe2)2⁺: the triplet is lower in r²SCAN-D4, by up to 0.07 eV. The relaxed In(NMe2)2⁺ is taken as the singlet in every method.", "ωB97M-V": 9.39, "PBE0-D3(BJ)": 9.2, "r²SCAN-D4": 9.26, "B2GP-PLYP-D3(BJ)": 9.18, "CCSD(T)": 9.35}], "agreement": {"margin": 0.05, "all methods": {"on_each_member's_sign": {"agree": 3, "disagree": 0}, "on_each_pair's_order": {"agree": 3, "disagree": 0}}, "PBE0-D3(BJ) against ωB97M-V": {"on_each_member's_sign": {"agree": 3, "disagree": 0}, "on_each_pair's_order": {"agree": 3, "disagree": 0}, "mean_difference": -0.147, "mean_absolute_difference_as_percent_of_the_mean_size": 1.5, "mean_absolute_difference_in_changes_between_members_as_percent_of_their_mean_size": 27.3}, "r²SCAN-D4 against ωB97M-V": {"on_each_member's_sign": {"agree": 3, "disagree": 0}, "on_each_pair's_order": {"agree": 3, "disagree": 0}, "mean_difference": -0.0633, "mean_absolute_difference_as_percent_of_the_mean_size": 0.7, "mean_absolute_difference_in_changes_between_members_as_percent_of_their_mean_size": 39.4}, "B2GP-PLYP-D3(BJ) against ωB97M-V": {"on_each_member's_sign": {"agree": 3, "disagree": 0}, "on_each_pair's_order": {"agree": 3, "disagree": 0}, "mean_difference": -0.167, "mean_absolute_difference_as_percent_of_the_mean_size": 1.7, "mean_absolute_difference_in_changes_between_members_as_percent_of_their_mean_size": 27.3}, "CCSD(T) against ωB97M-V": {"on_each_member's_sign": {"agree": 3, "disagree": 0}, "on_each_pair's_order": {"agree": 3, "disagree": 0}, "mean_difference": -0.0167, "mean_absolute_difference_as_percent_of_the_mean_size": 0.2, "mean_absolute_difference_in_changes_between_members_as_percent_of_their_mean_size": 12.1}}}, {"quantity": "the threshold at 0 K of dissociative attachment, with the electron on what remains, in eV", "methods_and_checks": ["A threshold is the least energy that an electron has to bring for the parts at rest, with no barrier or resonance calculated, and a negative one means that the step gives out energy. Single points in PySCF, in a triple-zeta basis with diffuse functions (quadruple zeta for CCSD(T)), on ωB97X-D3(BJ) structures, with a shared spin–orbit shift and, unless the value is vertical, zero-point energy. A member may never have been made. Each ion has the lowest form that any start reached. Other isomers weren't searched for, and may lie lower. Thresholds of attachment aren't checked against measurements."], "members": [{"member": "e⁻ + InH3 → InH2⁻ + H", "ωB97M-V": 1.71, "PBE0-D3(BJ)": 1.59, "r²SCAN-D4": 1.62, "B2GP-PLYP-D3(BJ)": 1.63, "CCSD(T)": 1.63}, {"member": "e⁻ + InH2(NMe2) → InH(NMe2)⁻ + H", "ωB97M-V": 1.43, "PBE0-D3(BJ)": 1.33, "r²SCAN-D4": 1.33, "B2GP-PLYP-D3(BJ)": 1.34, "CCSD(T)": 1.38}, {"member": "e⁻ + InH(NMe2)2 → In(NMe2)2⁻ + H", "ωB97M-V": 0.97, "PBE0-D3(BJ)": 0.88, "r²SCAN-D4": 0.82, "B2GP-PLYP-D3(BJ)": 0.86, "CCSD(T)": 0.92}], "agreement": {"margin": 0.05, "all methods": {"on_each_member's_sign": {"agree": 3, "disagree": 0}, "on_each_pair's_order": {"agree": 3, "disagree": 0}}, "PBE0-D3(BJ) against ωB97M-V": {"on_each_member's_sign": {"agree": 3, "disagree": 0}, "on_each_pair's_order": {"agree": 3, "disagree": 0}, "mean_difference": -0.103, "mean_absolute_difference_as_percent_of_the_mean_size": 7.5, "mean_absolute_difference_in_changes_between_members_as_percent_of_their_mean_size": 4.1}, "r²SCAN-D4 against ωB97M-V": {"on_each_member's_sign": {"agree": 3, "disagree": 0}, "on_each_pair's_order": {"agree": 3, "disagree": 0}, "mean_difference": -0.113, "mean_absolute_difference_as_percent_of_the_mean_size": 8.3, "mean_absolute_difference_in_changes_between_members_as_percent_of_their_mean_size": 8.1}, "B2GP-PLYP-D3(BJ) against ωB97M-V": {"on_each_member's_sign": {"agree": 3, "disagree": 0}, "on_each_pair's_order": {"agree": 3, "disagree": 0}, "mean_difference": -0.0933, "mean_absolute_difference_as_percent_of_the_mean_size": 6.8, "mean_absolute_difference_in_changes_between_members_as_percent_of_their_mean_size": 4.1}, "CCSD(T) against ωB97M-V": {"on_each_member's_sign": {"agree": 3, "disagree": 0}, "on_each_pair's_order": {"agree": 3, "disagree": 0}, "mean_difference": -0.06, "mean_absolute_difference_as_percent_of_the_mean_size": 4.4, "mean_absolute_difference_in_changes_between_members_as_percent_of_their_mean_size": 4.1}}}]}